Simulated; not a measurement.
{"formula": "NdFe4Sb12", "space_group": "Im-3", "property": "surface energy and work function", "of": {"face": "(1 0 0)", "terminations": ["4 Sb, with 4 Fe at 0.80 Å beneath it as cut", "NdSb4, with 4 Sb at 1.49 Å beneath it as cut"]}, "method": {"name": "r²SCAN on a slab", "program": "our DFT code", "known_error": "In our r²SCAN tests on four faces of Fe and Ni, work functions were 0.25 to 1.0 eV too low, and Fe's mean surface energy matched measurement; other magnets' are untested."}, "notes": ["The slab was started in the crystal's magnetic order, and no other was tried at the face.", "The surface stress is rough: in our test on one face of a metal, it went from 0.8 to 1.9 N/m with the mesh and the thickness.", "The moments are sizes, for each element's outermost atoms, however deep those lie. Each is within a sphere whose radius is about 0.4 of its atom's shortest bond, so a change in that bond at the face changes the value by that alone.", "The slab's two sides differ, so its energy and stress are their means, and any pair of numbers is in the order of the terminations.", "The slab is bare and stoichiometric. A learned potential (PET-OMat) chose its cut and starting positions, from which r²SCAN relaxed it, with its middle held. A reconstruction may have been missed, and no other thickness was tried.", "The values leave out spin–orbit coupling.", "The remaining notes are on the crystal's structure and ground state.", "Nd is calculated as trivalent, with its 4f electrons held in the core, so their moment and levels are left out. Its PAW file is pslibrary's, regenerated with an added f projector that was set by agreement with VASP.", "r²SCAN puts the magnetic metals Cr, Fe and Co too low in energy beside many of their compounds, so one that has been made can seem unstable, most of all where that element is among its competing phases.", "r²SCAN can give a metal moments that are too large, or that the real one lacks, and can choose the wrong order."], "caution": "Some of these results are doubtful; see the notes after them.", "values": {"mean_surface_energy_J_per_m2": 0.73, "work_function_eV": [4.68, 4.32], "mean_tensile_surface_stress_averaged_over_directions_N_per_m": 0.1, "outer_atoms_move_out_from_slab_middle_A": [{"Sb": 0.0}, {"Nd": -0.31, "Sb": 0.12}], "moment_within_spheres_of_topmost_atoms_μB": [{"Fe": 2.39}, {"Fe": 1.91}], "their_moment_within_spheres_in_the_crystal_μB": [{"Fe": 1.24}, {"Fe": 1.24}]}, "structure": {"cell": {"a": 9.175}, "sites": [["Nd", "2a", 0, 0, 0], ["Fe", "8c", 0.25, 0.25, 0.25], ["Sb", "24g", 0, 0.1606, 0.3354]], "relaxed_in": "r²SCAN", "starting_structure": "a calculated one from the Materials Project", "slab": {"atoms": 68, "thickness_A": 18.3, "surface_cell": {"a": 9.17, "b": 9.17, "gamma": 90.0}}}, "ground_state": {"method": "r²SCAN", "program": "our DFT code", "energy_above_hull_meV_per_atom": 63, "magnetic_order_without_4f_moments": "antiferromagnetic"}, "notes_on_the_results": {"notes": ["Those differ slightly, which adds to the error of any difference between the runs, and can by itself fail a check.", "The cut breaks 4.8 Fe–Sb (2.56 Å), 4.8 Nd–Sb (3.41 Å) and 4.8 Sb–Sb (2.95 to 3.02 Å) bonds per nm², for the two new faces together."]}, "run_times": {"this_property": ["The learned potential PET-OMat, first guess at the structure, which DFT may not use (34 atoms): 7 s on 4 vCPUs (AMD EPYC).", "The learned potential PET-OMat, screening and relaxations of candidate slabs, 3 runs (at most 96 atoms): from 1.7 min (1 face) to 2.6 min (3 faces) on 16 vCPUs (AMD EPYC), summing to 6.7 min.", "Our DFT code, r²SCAN relaxation in a fixed cell, 6 runs (68 atoms, spin-polarised, cell with vacuum): from 6.5 min (12 k-points, 7 steps) to 38 min (9 k-points, 23 steps) on 16 vCPUs, summing to 1.7 h.", "Our DFT code, r²SCAN single point, 8 runs (spin-polarised): from 4.1 min (34 atoms, 288 k-points) to 24 min (68 atoms, 30 k-points, cell with vacuum) on 16 vCPUs (AMD EPYC), summing to 89 min.", "Our DFT code, r²SCAN single point (68 atoms, 25 k-points, spin-polarised, cell with vacuum): 32 min on 32 vCPUs (Intel Xeon).", "Together these used 70 vCPU-hours.", "These runs were for 6 cuts of its faces together."]}}